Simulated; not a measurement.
{"material": "amorphous Si₀.₈Ga₀.₂O₁.₃₈N₀.₃₅ on Ga₂AsSb", "family": "amorphous insulators on silicon, germanium and other cubic channels", "design": {"channel": "Ga2AsSb", "host": "Si", "guest": "Ga", "share": 0.2, "nitrogen": 0.2}, "what": "one periodic stack of amorphous Si₀.₈Ga₀.₂O₁.₃₈N₀.₃₅ and Ga₂AsSb(001), with two interfaces", "formula": "Ga60As20N22O93Sb20Si48", "method": "A stack is periodic, with two abrupt interfaces on Ga₂AsSb(001), and has no native oxide, interlayer, hydrogen or fixed charge. Both of the channel's faces end in Ga. The insulator has just enough extra anions to take the electrons of the faces' cut bonds. The channel is an unstrained, ordered cell of eight atoms, and not a random alloy. The insulator was melted and quenched between the faces by the learned potential PET-MAD, with every mass set to 25 u, under restraints that keep the channel whole, its back bonds free of anions, the anions apart and the film unpolarised. Then r²SCAN relaxed it for up to about eight steps at one k-point, with the channel's inner planes held, and lined up the two sides by the potentials at their atoms. The insulator's edges are medians over 6 cells of the glass alone, which PET-MAD quenched and r²SCAN relaxed. They are from PBE0 with 1/ε∞ of exact exchange, in one snapshot of PET-MAD's zero-point and 300 K vibrations. The channel's edges are HSE06's at r²SCAN's lattice, with the valence edge raised as spin–orbit coupling raises r²SCAN's. The code is our DFT code, but for the channel's lattice and spin–orbit shift and the glass's ε∞, which are VASP's.", "check_against_measurements": {"summary": "This method failed its check, against internal photoemission from one group on 12 channels and photoemission from seven groups on silicon. Between channels, a change in the insulator's conduction edge over the channel's valence edge was 0.68 eV off (root mean square), where 0.5 was allowed and predicting no change gives 0.70. A change of insulator was 0.69 eV off for electrons, against 0.64, and 0.87 for holes, against 0.92. Without silica, both were about twice as far off as predicting no change. Against internal photoemission, the conduction edges of insulators other than silica lay 0.5 eV too low on silicon, on average, and 0.5 eV too high on germanium. Barriers for holes were 0.7 eV too high on average, and Al₂O₃'s and HfO₂'s on silicon 0.9 to 2.3 eV too high. Nine of the alloy channels weren't compared, SiGe among them. The channel's gap, which the barrier for electrons subtracts, is unchecked, as are the density, the permittivity and the bonds.", "properties": {}}, "caveats": ["The potential feels no long-range field, and it sets where the ions near the interface end up, and so the interface's dipole. Melting eight pairs again in r²SCAN moved their mean barriers by up to 0.7 eV, and the standard errors leave that out.", "A stack has a gap if r²SCAN gives it over 0.3 eV at its one k-point. The others are averaged in, and the mean is unsound if they are the majority.", "By our own rule, a cell is partly crystallised if its cations' strongest Bragg peak is over half a perfect crystal's. Glassy ones have 0.15 to 0.4 of it, and some lie between.", "The hybrid's gaps of these glasses can miss those of real films by about 2 eV either way. Silica's is 9.9 eV against a measured 8.9 (Afanas'ev and Stesmans, 2000)."], "this_stack": {"electron_barrier_ev": 2.824, "hole_barrier_ev": 3.565, "r2scan_gap_at_one_k_point_ev": 1.24}, "mean_of_all_stacks": {"electron_barrier_ev": 2.849, "hole_barrier_ev": 3.535, "percent_with_a_gap": 90.0}, "partly_crystallised": false, "strongest_bragg_peak_of_the_cations": 0.202, "mean_atom_of_the_channel_faces": {"bonds_to_insulator_anions": 1.938, "bonds_to_insulator_cations": 0.125, "bonds_along_the_face": 0.0, "share_with_under_four_bonds": 0.125}, "largest_force_left_ev_angstrom": 0.235, "quench_ps": 13.8, "structure_from_learned_potential": {"lattice_angstrom": [[11.814, 0.0, 0.0], [0.0, 11.814, 0.0], [0.0, 0.0, 33.826]], "sites_fractional": [["Ga", 0.0477, 0.0282, 0.433], ["Ga", 0.2557, 0.2435, 0.4302], ["Ga", 0.0371, 0.5096, 0.4264], ["Ga", 0.1951, 0.7375, 0.4425], ["Ga", 0.4933, 0.0167, 0.4426], ["Ga", 0.6991, 0.2263, 0.4362], ["Ga", 0.5192, 0.5276, 0.4321], ["Ga", 0.7209, 0.7467, 0.4437], ["As", 0.1242, 0.3594, 0.3891], ["Sb", 0.3839, 0.1215, 0.3868], ["As", 0.1314, 0.8807, 0.3904], ["Sb", 0.3594, 0.6346, 0.3948], ["As", 0.6212, 0.3777, 0.3921], ["Sb", 0.8717, 0.1275, 0.3979], ["As", 0.6146, 0.8773, 0.3991], ["Sb", 0.8747, 0.6356, 0.3982], ["Ga", 0.9988, 0.2436, 0.3482], ["Ga", 0.2419, 0.0, 0.3467], ["Ga", 0.0101, 0.753, 0.3499], ["Ga", 0.2446, 0.5004, 0.3491], ["Ga", 0.5141, 0.2557, 0.3471], ["Ga", 0.7391, 0.9966, 0.3527], ["Ga", 0.5037, 0.7496, 0.3516], ["Ga", 0.7464, 0.5032, 0.351], ["As", 0.125, 0.125, 0.3056], ["Sb", 0.375, 0.375, 0.3056], ["As", 0.125, 0.625, 0.3056], ["Sb", 0.375, 0.875, 0.3056], ["As", 0.625, 0.125, 0.3056], ["Sb", 0.875, 0.375, 0.3056], ["As", 0.625, 0.625, 0.3056], ["Sb", 0.875, 0.875, 0.3056], ["Ga", 0.0087, 0.0, 0.2619], ["Ga", 0.2413, 0.25, 0.2619], ["Ga", 0.0087, 0.5, 0.2619], ["Ga", 0.2413, 0.75, 0.2619], ["Ga", 0.5087, 0.0, 0.2619], ["Ga", 0.7413, 0.25, 0.2619], ["Ga", 0.5087, 0.5, 0.2619], ["Ga", 0.7413, 0.75, 0.2619], ["As", 0.125, 0.375, 0.2183], ["Sb", 0.375, 0.125, 0.2183], ["As", 0.125, 0.875, 0.2183], ["Sb", 0.375, 0.625, 0.2183], ["As", 0.625, 0.375, 0.2183], ["Sb", 0.875, 0.125, 0.2183], ["As", 0.625, 0.875, 0.2183], ["Sb", 0.875, 0.625, 0.2183], ["Ga", 0.0087, 0.25, 0.1746], ["Ga", 0.2413, 0.0, 0.1746], ["Ga", 0.0087, 0.75, 0.1746], ["Ga", 0.2413, 0.5, 0.1746], ["Ga", 0.5087, 0.25, 0.1746], ["Ga", 0.7413, 0.0, 0.1746], ["Ga", 0.5087, 0.75, 0.1746], ["Ga", 0.7413, 0.5, 0.1746], ["As", 0.125, 0.125, 0.131], ["Sb", 0.375, 0.375, 0.131], ["As", 0.125, 0.625, 0.131], ["Sb", 0.375, 0.875, 0.131], ["As", 0.625, 0.125, 0.131], ["Sb", 0.875, 0.375, 0.131], ["As", 0.625, 0.625, 0.131], ["Sb", 0.875, 0.875, 0.131], ["Ga", 0.0181, 0.9938, 0.0867], ["Ga", 0.2411, 0.2497, 0.0841], ["Ga", 0.0095, 0.5102, 0.0832], ["Ga", 0.2475, 0.7356, 0.0853], ["Ga", 0.5009, 0.0105, 0.0892], ["Ga", 0.7518, 0.2356, 0.091], ["Ga", 0.5028, 0.5089, 0.0894], ["Ga", 0.7379, 0.752, 0.0875], ["As", 0.128, 0.3767, 0.037], ["Sb", 0.3862, 0.1351, 0.0404], ["As", 0.1434, 0.8743, 0.0444], ["Sb", 0.3741, 0.6045, 0.0357], ["As", 0.6316, 0.3737, 0.058], ["Sb", 0.8707, 0.1082, 0.0432], ["As", 0.607, 0.8759, 0.0479], ["Sb", 0.8866, 0.6592, 0.0399], ["Ga", 0.9718, 0.2718, 0.0042], ["Ga", 0.2726, 0.9857, 0.9975], ["Ga", 0.0076, 0.8194, 0.992], ["Ga", 0.2832, 0.4354, 0.9834], ["Ga", 0.542, 0.2701, 0.0051], ["Ga", 0.6958, 0.0162, 0.0028], ["Ga", 0.4538, 0.7945, 0.0045], ["Ga", 0.7565, 0.493, 0.0221], ["O", 0.2726, 0.4802, 0.5164], ["O", 0.8974, 0.1287, 0.6556], ["O", 0.4486, 0.3283, 0.6742], ["O", 0.0557, 0.7774, 0.4667], ["O", 0.3357, 0.0715, 0.6836], ["Si", 0.791, 0.4213, 0.9518], ["O", 0.9585, 0.9651, 0.977], ["O", 0.3232, 0.3678, 0.452], ["O", 0.5256, 0.9322, 0.6794], ["Si", 0.044, 0.0531, 0.955], ["O", 0.482, 0.1206, 0.5495], ["Si", 0.1586, 0.555, 0.5085], ["O", 0.4306, 0.5867, 0.7954], ["O", 0.3741, 0.2464, 0.8885], ["Si", 0.6334, 0.1321, 0.8564], ["O", 0.8647, 0.9106, 0.7053], ["O", 0.7016, 0.6682, 0.8059], ["N", 0.1878, 0.9094, 0.5111], ["Ga", 0.9231, 0.978, 0.6628], ["Ga", 0.9579, 0.1675, 0.5734], ["Ga", 0.6251, 0.5702, 0.5094], ["Si", 0.3926, 0.2403, 0.8415], ["N", 0.5349, 0.3012, 0.9485], ["O", 0.4804, 0.9242, 0.9017], ["Si", 0.1901, 0.0936, 0.8002], ["Si", 0.0811, 0.6639, 0.679], ["O", 0.0352, 0.4083, 0.7954], ["Si", 0.3642, 0.1995, 0.548], ["O", 0.7409, 0.8842, 0.781], ["O", 0.9779, 0.8487, 0.5393], ["Ga", 0.9935, 0.1913, 0.7461], ["O", 0.6846, 0.4766, 0.9737], ["Si", 0.9117, 0.2458, 0.9099], ["N", 0.4255, 0.2963, 0.518], ["Si", 0.7421, 0.7428, 0.6158], ["Si", 0.1414, 0.937, 0.878], ["O", 0.874, 0.2547, 0.7244], ["O", 0.0744, 0.7321, 0.638], ["O", 0.7363, 0.4874, 0.5294], ["O", 0.603, 0.2253, 0.6315], ["O", 0.8254, 0.7561, 0.6539], ["O", 0.4252, 0.3668, 0.8259], ["Ga", 0.988, 0.1072, 0.8298], ["Si", 0.9658, 0.8123, 0.835], ["Si", 0.3366, 0.9187, 0.7587], ["Si", 0.9956, 0.6651, 0.7608], ["N", 0.0662, 0.812, 0.8703], ["N", 0.9702, 0.9183, 0.6149], ["O", 0.6728, 0.0165, 0.8337], ["O", 0.2514, 0.4542, 0.7957], ["N", 0.622, 0.1184, 0.9053], ["Ga", 0.4094, 0.333, 0.6235], ["O", 0.0421, 0.4924, 0.5217], ["Si", 0.4347, 0.7001, 0.7684], ["O", 0.0247, 0.5853, 0.8875], ["N", 0.3828, 0.7668, 0.6459], ["Si", 0.3292, 0.7435, 0.6921], ["O", 0.2048, 0.6739, 0.9099], ["Si", 0.6322, 0.3198, 0.5976], ["O", 0.0816, 0.5309, 0.6689], ["Si", 0.5684, 0.2612, 0.6775], ["O", 0.8406, 0.4891, 0.6667], ["O", 0.3297, 0.517, 0.9411], ["Si", 0.3624, 0.4907, 0.8207], ["Si", 0.6936, 0.8082, 0.5318], ["Si", 0.1153, 0.4049, 0.6798], ["N", 0.7762, 0.827, 0.5752], ["O", 0.4083, 0.7178, 0.9103], ["O", 0.5859, 0.132, 0.4625], ["O", 0.6641, 0.2572, 0.5559], ["O", 0.3126, 0.7453, 0.4786], ["O", 0.9896, 0.9901, 0.4802], ["O", 0.8746, 0.3925, 0.9906], ["N", 0.4563, 0.0025, 0.7517], ["O", 0.8698, 0.7228, 0.8491], ["O", 0.4057, 0.6691, 0.7226], ["O", 0.0738, 0.0051, 0.9125], ["O", 0.3129, 0.2919, 0.9645], ["Si", 0.3351, 0.8345, 0.6025], ["Si", 0.5338, 0.0211, 0.9295], ["O", 0.8758, 0.0452, 0.5603], ["N", 0.8514, 0.4942, 0.8457], ["Si", 0.0935, 0.8672, 0.6314], ["O", 0.3378, 0.5445, 0.8638], ["O", 0.5221, 0.4001, 0.5949], ["O", 0.427, 0.1019, 0.9444], ["O", 0.9769, 0.364, 0.8983], ["Si", 0.8982, 0.9116, 0.5718], ["O", 0.101, 0.9365, 0.674], ["O", 0.4854, 0.493, 0.4864], ["Si", 0.8524, 0.7739, 0.7002], ["O", 0.7021, 0.2929, 0.4847], ["N", 0.977, 0.7033, 0.7122], ["Si", 0.3225, 0.6083, 0.9064], ["Ga", 0.5693, 0.225, 0.51], ["O", 0.6118, 0.9584, 0.9619], ["Si", 0.0179, 0.1917, 0.6582], ["O", 0.8189, 0.3473, 0.788], ["Si", 0.2559, 0.0291, 0.4939], ["O", 0.1247, 0.3827, 0.579], ["O", 0.1874, 0.1019, 0.4572], ["N", 0.7793, 0.2929, 0.9272], ["O", 0.0848, 0.1462, 0.699], ["Ga", 0.1987, 0.0277, 0.7051], ["O", 0.8443, 0.5201, 0.9249], ["O", 0.7105, 0.2355, 0.8416], ["O", 0.2619, 0.1238, 0.5294], ["O", 0.1473, 0.3951, 0.7268], ["O", 0.5059, 0.1531, 0.8334], ["Si", 0.9272, 0.4914, 0.8884], ["N", 0.2243, 0.0067, 0.7615], ["O", 0.0027, 0.7762, 0.79], ["O", 0.2069, 0.6876, 0.695], ["Si", 0.0027, 0.419, 0.5607], ["Si", 0.7893, 0.9851, 0.8082], ["N", 0.131, 0.0229, 0.839], ["N", 0.3576, 0.8712, 0.9696], ["O", 0.8976, 0.9341, 0.8334], ["O", 0.0045, 0.3276, 0.6684], ["Si", 0.8212, 0.6213, 0.8223], ["N", 0.4501, 0.9232, 0.603], ["O", 0.1448, 0.5732, 0.4596], ["O", 0.2652, 0.9005, 0.8948], ["O", 0.6672, 0.1694, 0.9847], ["O", 0.3002, 0.1748, 0.8152], ["Si", 0.2563, 0.78, 0.5203], ["O", 0.3531, 0.8036, 0.7853], ["Si", 0.0742, 0.7039, 0.905], ["O", 0.3402, 0.7801, 0.5583], ["N", 0.9258, 0.3022, 0.5472], ["Si", 0.6554, 0.2243, 0.9387], ["O", 0.9163, 0.1573, 0.8752], ["O", 0.2101, 0.3493, 0.6499], ["O", 0.385, 0.9963, 0.4815], ["O", 0.98, 0.1856, 0.9499], ["N", 0.0786, 0.1791, 0.7894], ["N", 0.8931, 0.579, 0.7801], ["O", 0.3168, 0.8674, 0.7137], ["Si", 0.1394, 0.4609, 0.7696], ["Si", 0.4085, 0.2402, 0.9355], ["Si", 0.5066, 0.85, 0.6419], ["O", 0.5553, 0.7625, 0.7652], ["Si", 0.9048, 0.446, 0.801], ["O", 0.6653, 0.3371, 0.6963], ["O", 0.6358, 0.6159, 0.455], ["O", 0.2092, 0.8866, 0.6071], ["Si", 0.3737, 0.4094, 0.4942], ["Ga", 0.815, 0.3571, 0.692], ["O", 0.1135, 0.5937, 0.762], ["Si", 0.0461, 0.8784, 0.4992], ["Si", 0.819, 0.4983, 0.6194], ["O", 0.7679, 0.7956, 0.4916], ["Si", 0.3727, 0.8502, 0.9191], ["O", 0.7486, 0.383, 0.6093], ["O", 0.6178, 0.778, 0.6325], ["Si", 0.7604, 0.2253, 0.7956], ["O", 0.1572, 0.0773, 0.9795], ["O", 0.6189, 0.9248, 0.526], ["O", 0.7531, 0.7273, 0.7294], ["N", 0.8489, 0.1092, 0.7933], ["Si", 0.4587, 0.0368, 0.7008], ["N", 0.079, 0.1821, 0.6125], ["O", 0.1674, 0.6762, 0.5306], ["O", 0.546, 0.1428, 0.7005], ["O", 0.6096, 0.7007, 0.5372], ["Ga", 0.7821, 0.3428, 0.5285], ["Si", 0.1801, 0.2852, 0.6063], ["O", 0.7461, 0.6085, 0.6073], ["Ga", 0.5145, 0.974, 0.5584], ["O", 0.0232, 0.7384, 0.9472], ["Si", 0.689, 0.7606, 0.77], ["Ga", 0.537, 0.1059, 0.7777], ["N", 0.313, 0.2508, 0.5917], ["O", 0.6487, 0.2009, 0.769], ["O", 0.9345, 0.4954, 0.5928]]}, "structure_after_r2scan": {"lattice_angstrom": [[11.814, 0.0, 0.0], [0.0, 11.814, 0.0], [0.0, 0.0, 33.826]], "sites_fractional": [["Ga", 0.0459, 0.0251, 0.4341], ["Ga", 0.2552, 0.2433, 0.4301], ["Ga", 0.0373, 0.5085, 0.4283], ["Ga", 0.1993, 0.7381, 0.4426], ["Ga", 0.4935, 0.0126, 0.4422], ["Ga", 0.6995, 0.2228, 0.4353], ["Ga", 0.5227, 0.523, 0.4318], ["Ga", 0.7249, 0.7432, 0.4435], ["As", 0.1221, 0.359, 0.3898], ["Sb", 0.3836, 0.1206, 0.3874], ["As", 0.1327, 0.8809, 0.3909], ["Sb", 0.3613, 0.6313, 0.3957], ["As", 0.6223, 0.3751, 0.3916], ["Sb", 0.8722, 0.1244, 0.3985], ["As", 0.6147, 0.8738, 0.3996], ["Sb", 0.8776, 0.6347, 0.3984], ["Ga", 0.9968, 0.2419, 0.3484], ["Ga", 0.2424, 0.0003, 0.3468], ["Ga", 0.0115, 0.7535, 0.3499], ["Ga", 0.244, 0.4998, 0.3496], ["Ga", 0.5123, 0.2541, 0.347], ["Ga", 0.7383, 0.9946, 0.353], ["Ga", 0.5032, 0.7482, 0.3516], ["Ga", 0.7475, 0.5031, 0.351], ["As", 0.125, 0.125, 0.3056], ["Sb", 0.375, 0.375, 0.3056], ["As", 0.125, 0.625, 0.3056], ["Sb", 0.375, 0.875, 0.3056], ["As", 0.625, 0.125, 0.3056], ["Sb", 0.875, 0.375, 0.3056], ["As", 0.625, 0.625, 0.3056], ["Sb", 0.875, 0.875, 0.3056], ["Ga", 0.0087, 0.0, 0.2619], ["Ga", 0.2413, 0.25, 0.2619], ["Ga", 0.0087, 0.5, 0.2619], ["Ga", 0.2413, 0.75, 0.2619], ["Ga", 0.5087, 0.0, 0.2619], ["Ga", 0.7413, 0.25, 0.2619], ["Ga", 0.5087, 0.5, 0.2619], ["Ga", 0.7413, 0.75, 0.2619], ["As", 0.125, 0.375, 0.2183], ["Sb", 0.375, 0.125, 0.2183], ["As", 0.125, 0.875, 0.2183], ["Sb", 0.375, 0.625, 0.2183], ["As", 0.625, 0.375, 0.2183], ["Sb", 0.875, 0.125, 0.2183], ["As", 0.625, 0.875, 0.2183], ["Sb", 0.875, 0.625, 0.2183], ["Ga", 0.0087, 0.25, 0.1746], ["Ga", 0.2413, 0.0, 0.1746], ["Ga", 0.0087, 0.75, 0.1746], ["Ga", 0.2413, 0.5, 0.1746], ["Ga", 0.5087, 0.25, 0.1746], ["Ga", 0.7413, 0.0, 0.1746], ["Ga", 0.5087, 0.75, 0.1746], ["Ga", 0.7413, 0.5, 0.1746], ["As", 0.125, 0.125, 0.131], ["Sb", 0.375, 0.375, 0.131], ["As", 0.125, 0.625, 0.131], ["Sb", 0.375, 0.875, 0.131], ["As", 0.625, 0.125, 0.131], ["Sb", 0.875, 0.375, 0.131], ["As", 0.625, 0.625, 0.131], ["Sb", 0.875, 0.875, 0.131], ["Ga", 0.018, 0.9933, 0.0865], ["Ga", 0.241, 0.2485, 0.0841], ["Ga", 0.0111, 0.5073, 0.0831], ["Ga", 0.2474, 0.7346, 0.085], ["Ga", 0.5019, 0.0082, 0.0893], ["Ga", 0.7533, 0.2337, 0.0907], ["Ga", 0.5042, 0.5072, 0.0891], ["Ga", 0.7409, 0.7478, 0.0879], ["As", 0.1276, 0.3736, 0.0366], ["Sb", 0.3836, 0.129, 0.0402], ["As", 0.1403, 0.8702, 0.0439], ["Sb", 0.3748, 0.6021, 0.035], ["As", 0.6308, 0.3697, 0.0575], ["Sb", 0.8696, 0.104, 0.0424], ["As", 0.6061, 0.8687, 0.0489], ["Sb", 0.8851, 0.6526, 0.039], ["Ga", 0.9715, 0.2668, 0.0036], ["Ga", 0.2692, 0.9798, 0.9968], ["Ga", 0.0025, 0.8093, 0.9918], ["Ga", 0.2847, 0.4334, 0.9842], ["Ga", 0.5391, 0.2633, 0.0057], ["Ga", 0.6922, 0.0083, 0.0042], ["Ga", 0.4531, 0.7936, 0.0038], ["Ga", 0.7568, 0.4857, 0.0203], ["O", 0.2786, 0.4769, 0.5161], ["O", 0.9078, 0.1273, 0.6646], ["O", 0.4741, 0.3101, 0.6752], ["O", 0.0587, 0.7733, 0.4677], ["O", 0.3473, 0.0625, 0.6849], ["Si", 0.7884, 0.4109, 0.9503], ["O", 0.955, 0.9554, 0.9775], ["O", 0.328, 0.3647, 0.4518], ["O", 0.5303, 0.9121, 0.6815], ["Si", 0.0393, 0.042, 0.9543], ["O", 0.4847, 0.1131, 0.5493], ["Si", 0.1652, 0.5518, 0.508], ["O", 0.4329, 0.5764, 0.7969], ["O", 0.3661, 0.2407, 0.8902], ["Si", 0.6234, 0.1176, 0.859], ["O", 0.8601, 0.9, 0.7059], ["O", 0.6997, 0.6472, 0.8042], ["N", 0.1889, 0.907, 0.5112], ["Ga", 0.9249, 0.9742, 0.6663], ["Ga", 0.9639, 0.1623, 0.5713], ["Ga", 0.6314, 0.5644, 0.5083], ["Si", 0.3854, 0.2309, 0.8434], ["N", 0.5321, 0.2898, 0.9491], ["O", 0.4726, 0.9175, 0.902], ["Si", 0.1859, 0.0819, 0.8008], ["Si", 0.0796, 0.6601, 0.6786], ["O", 0.0423, 0.3982, 0.7952], ["Si", 0.3686, 0.1936, 0.5479], ["O", 0.7337, 0.8666, 0.7827], ["O", 0.9824, 0.8464, 0.5411], ["Ga", 0.0309, 0.2275, 0.7433], ["O", 0.6826, 0.4658, 0.9727], ["Si", 0.9087, 0.2335, 0.9094], ["N", 0.4295, 0.291, 0.5181], ["Si", 0.7428, 0.7353, 0.6145], ["Si", 0.1317, 0.9239, 0.8771], ["O", 0.9303, 0.3351, 0.7315], ["O", 0.0741, 0.7331, 0.6386], ["O", 0.745, 0.4822, 0.527], ["O", 0.6246, 0.2075, 0.6307], ["O", 0.8233, 0.7487, 0.653], ["O", 0.4189, 0.3571, 0.8277], ["Ga", 0.979, 0.0963, 0.8272], ["Si", 0.9549, 0.7945, 0.8358], ["Si", 0.3391, 0.908, 0.7593], ["Si", 0.9888, 0.6529, 0.7599], ["N", 0.0597, 0.7965, 0.8697], ["N", 0.9697, 0.92, 0.6168], ["O", 0.6545, 0.0027, 0.8329], ["O", 0.2546, 0.449, 0.7933], ["N", 0.6175, 0.1031, 0.9078], ["Ga", 0.4184, 0.315, 0.6263], ["O", 0.0491, 0.487, 0.5206], ["Si", 0.4325, 0.6875, 0.7689], ["O", 0.0243, 0.5698, 0.8881], ["N", 0.3816, 0.7578, 0.6463], ["Si", 0.3281, 0.7348, 0.6927], ["O", 0.199, 0.6654, 0.9131], ["Si", 0.642, 0.3061, 0.5972], ["O", 0.0868, 0.5276, 0.667], ["Si", 0.5923, 0.2387, 0.6772], ["O", 0.8426, 0.4922, 0.6635], ["O", 0.3313, 0.5086, 0.9404], ["Si", 0.3599, 0.4821, 0.8214], ["Si", 0.6958, 0.8031, 0.5316], ["Si", 0.1194, 0.4016, 0.6779], ["N", 0.7777, 0.8237, 0.5753], ["O", 0.4021, 0.7107, 0.9089], ["O", 0.5878, 0.1278, 0.4614], ["O", 0.6713, 0.2477, 0.5545], ["O", 0.3168, 0.7443, 0.4792], ["O", 0.988, 0.985, 0.4811], ["O", 0.8757, 0.3867, 0.9886], ["N", 0.4606, 0.9886, 0.7528], ["O", 0.8651, 0.6983, 0.8489], ["O", 0.3997, 0.6556, 0.7233], ["O", 0.0653, 0.9914, 0.9118], ["O", 0.3105, 0.2879, 0.9665], ["Si", 0.3355, 0.8325, 0.604], ["Si", 0.5231, 0.0117, 0.9316], ["O", 0.8769, 0.0417, 0.5608], ["N", 0.8566, 0.4741, 0.8429], ["Si", 0.0937, 0.8687, 0.6329], ["O", 0.3266, 0.5385, 0.8632], ["O", 0.5289, 0.3816, 0.5966], ["O", 0.4171, 0.0948, 0.9451], ["O", 0.9757, 0.3512, 0.8992], ["Si", 0.8997, 0.9086, 0.573], ["O", 0.1014, 0.9398, 0.6757], ["O", 0.491, 0.4876, 0.486], ["Si", 0.8488, 0.7642, 0.6995], ["O", 0.7026, 0.2905, 0.4835], ["N", 0.9734, 0.6936, 0.7114], ["Si", 0.3167, 0.601, 0.9064], ["Ga", 0.5727, 0.219, 0.5095], ["O", 0.5956, 0.9506, 0.9659], ["Si", 0.0283, 0.1869, 0.6575], ["O", 0.8207, 0.3209, 0.7911], ["Si", 0.2562, 0.0266, 0.4936], ["O", 0.1309, 0.373, 0.5774], ["O", 0.1859, 0.0989, 0.4575], ["N", 0.776, 0.2801, 0.9271], ["O", 0.1067, 0.1579, 0.6978], ["Ga", 0.2075, 0.0257, 0.7061], ["O", 0.8372, 0.5075, 0.9215], ["O", 0.7027, 0.2193, 0.8448], ["O", 0.264, 0.1215, 0.5291], ["O", 0.1537, 0.3904, 0.7252], ["O", 0.4971, 0.1419, 0.8364], ["Si", 0.9257, 0.4764, 0.8868], ["N", 0.2286, 0.9986, 0.7621], ["O", 0.9883, 0.7631, 0.7898], ["O", 0.203, 0.6861, 0.6959], ["Si", 0.0094, 0.4116, 0.5589], ["Si", 0.779, 0.966, 0.8109], ["N", 0.1195, 0.0086, 0.8375], ["N", 0.3516, 0.8636, 0.969], ["O", 0.8812, 0.9122, 0.8376], ["O", 0.0098, 0.3246, 0.6637], ["Si", 0.8194, 0.5989, 0.8204], ["N", 0.453, 0.9179, 0.6052], ["O", 0.1504, 0.5708, 0.4594], ["O", 0.2573, 0.891, 0.8937], ["O", 0.6655, 0.161, 0.9861], ["O", 0.2922, 0.1638, 0.8181], ["Si", 0.259, 0.7787, 0.5206], ["O", 0.3525, 0.7921, 0.7858], ["Si", 0.0679, 0.6908, 0.9054], ["O", 0.3407, 0.7825, 0.5591], ["N", 0.932, 0.296, 0.5448], ["Si", 0.6525, 0.2128, 0.9398], ["O", 0.9145, 0.1471, 0.8742], ["O", 0.2167, 0.3447, 0.649], ["O", 0.3847, 0.9937, 0.4808], ["O", 0.9759, 0.1734, 0.9494], ["N", 0.0758, 0.1663, 0.7883], ["N", 0.8899, 0.5599, 0.7775], ["O", 0.3189, 0.8587, 0.7142], ["Si", 0.1411, 0.457, 0.7685], ["Si", 0.4033, 0.2338, 0.9369], ["Si", 0.5081, 0.8373, 0.6426], ["O", 0.5532, 0.7478, 0.7643], ["Si", 0.907, 0.4254, 0.7971], ["O", 0.6971, 0.3033, 0.6969], ["O", 0.64, 0.6117, 0.4541], ["O", 0.2107, 0.8868, 0.6091], ["Si", 0.3791, 0.4047, 0.4941], ["Ga", 0.8332, 0.3655, 0.6922], ["O", 0.1106, 0.5881, 0.7613], ["Si", 0.047, 0.8743, 0.5001], ["Si", 0.8237, 0.4935, 0.6161], ["O", 0.771, 0.7925, 0.4916], ["Si", 0.3646, 0.842, 0.9185], ["O", 0.756, 0.3763, 0.6069], ["O", 0.6159, 0.7635, 0.6304], ["Si", 0.7544, 0.2059, 0.7993], ["O", 0.1542, 0.0689, 0.9776], ["O", 0.6176, 0.9174, 0.5263], ["O", 0.7508, 0.7149, 0.7287], ["N", 0.8379, 0.0887, 0.7966], ["Si", 0.4691, 0.0223, 0.7022], ["N", 0.0832, 0.1737, 0.6113], ["O", 0.1732, 0.672, 0.5308], ["O", 0.5644, 0.1203, 0.6992], ["O", 0.6142, 0.6936, 0.5367], ["Ga", 0.7865, 0.3362, 0.527], ["Si", 0.1862, 0.2777, 0.6056], ["O", 0.7514, 0.6029, 0.6032], ["Ga", 0.5172, 0.9671, 0.5601], ["O", 0.0121, 0.728, 0.9467], ["Si", 0.6862, 0.7433, 0.7697], ["Ga", 0.5421, 0.0819, 0.7828], ["N", 0.3197, 0.2408, 0.5927], ["O", 0.643, 0.1877, 0.7719], ["O", 0.9414, 0.4883, 0.591]]}, "definitions": "The barrier for holes is the channel's valence edge less the insulator's, and that for electrons is the insulator's conduction edge less the channel's. By our own rule, the glass's valence edge passes over one filled level for every 20 anions, which in oxides usually puts it 0.2 to 0.7 eV under the highest, and with nitrogen can put it further. Its conduction edge passes over up to as many empty levels that are spread over fewer than ten atoms.", "run_times": ["r²SCAN and HSE06 on the channel's crystal in our DFT code (8 atoms): 91 s on 16 vCPUs (AMD EPYC).", "melt, quench and vibrations of the glass with PET-MAD, 6 runs (120 atoms): 1,147 to 1,505 s each on 4 vCPUs (Intel Xeon).", "r²SCAN relaxation of the glass in our DFT code, 6 runs (120 atoms): 167 to 395 s each on 16 vCPUs (AMD EPYC).", "levels of the glass in our DFT code, once with HSE06 and twice with dielectric-dependent PBE0, 6 runs (120 atoms): 233 to 493 s each on 16 vCPUs (AMD EPYC, Intel Xeon).", "melt and quench of the insulator on the channel with PET-MAD, 10 runs (263 atoms): 577 to 1,723 s each on 16 vCPUs (AMD EPYC, Intel Xeon).", "r²SCAN relaxation of the stack in our DFT code, 10 runs (263 atoms): 332 to 849 s each on 16 vCPUs (Intel Xeon)."]}